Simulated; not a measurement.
{"formula": "Y2Mo4O15", "space_group": "P2_1/c", "property": "relaxed structure and ground state", "method": {"name": "vdW-DF2", "program": "VASP 6.6.1", "in_general": "The crystal is relaxed with density functional theory in VASP, a plane-wave PAW code, using vdW-DF2, a nonlocal van der Waals functional, with spin. DFT starts from a learned potential's guess (PET-MAD or PET-OMat) where that lies near the starting structure, and from the starting structure too where the guess goes far. A few collinear magnetic orders are tried wherever a moment survives, and the relaxation keeps the starting symmetry unless such an order lowers it. All this is at 0 K, for perfectly ordered crystals, without zero-point energy, spin–orbit coupling or a Hubbard U. VASP gives the energies, forces and stresses, and our own optimiser moves the atoms and the cell, with the stress corrected for the finite cutoff."}, "structure": {"cell": {"a": 7.056, "b": 9.774, "c": 10.775, "beta": 105.35}, "sites": [["Y", "4e", 0.289, 0.0237, 0.7221], ["Mo", "4e", 0.1234, 0.0925, 0.1568], ["Mo", "4e", 0.4211, 0.7425, 0.9906], ["O", "2a", 0, 0, 0], ["O", "4e", 0.0476, 0.0264, 0.2902], ["O", "4e", 0.1127, 0.2263, 0.6467], ["O", "4e", 0.2659, 0.6363, 0.3827], ["O", "4e", 0.2786, 0.6521, 0.0801], ["O", "4e", 0.3759, 0.0513, 0.1859], ["O", "4e", 0.3841, 0.168, 0.8972], ["O", "4e", 0.4723, 0.126, 0.5996]], "relaxed_in": "vdW-DF2", "starting_structure": "a measured one from the Crystallography Open Database", "before_relaxation": {"space_group": "P2_1/c", "cell": {"a": 6.819, "b": 9.591, "c": 10.53, "beta": 105.59}, "sites": [["Y", "4e", 0.2874, 0.023, 0.7232], ["Mo", "4e", 0.1211, 0.0951, 0.1561], ["Mo", "4e", 0.4183, 0.7432, 0.9887], ["O", "2a", 0, 0, 0], ["O", "4e", 0.0547, 0.028, 0.2933], ["O", "4e", 0.1112, 0.2242, 0.6464], ["O", "4e", 0.2545, 0.6345, 0.3824], ["O", "4e", 0.2776, 0.6528, 0.0796], ["O", "4e", 0.3781, 0.0569, 0.1832], ["O", "4e", 0.3824, 0.1682, 0.8995], ["O", "4e", 0.4782, 0.127, 0.6028]]}}, "values": {"volume_Å3_per_atom": 17.06, "density_g_per_cm3": 3.72, "formation_energy_eV_per_atom": -2.793, "band_gap_eV": 3.14, "least_direct_gap_eV": 3.2, "magnetic_order": "none"}, "measured": ["Measured at an unlisted temperature: a = 6.819 Å, b = 9.591 Å, c = 10.530 Å and β = 105.59° (Laufer et al., New Journal of Chemistry, 2013; COD 7054112). The relaxed volume is 8.0% larger. In the measured cell, the relaxed fractional coordinates put every atom within 0.08 Å of its measured place."], "notes_on_the_results": {"notes": ["Relaxed Y₂Mo₄O₁₅: space group P2_1/c, 42 atoms in the primitive cell, 17.06 Å³ per atom, 3.72 g/cm³", "Neighbours: Y has 7 O at 2.29 to 2.42 Å. Mo1 and Mo2 have 4 O at 1.77 to 1.91 Å [MoO₄ tetrahedron, angles 105 to 115°]. O1 has 2 Mo at 1.91 Å (180° apart). O2, O3, O4, O5, O6, O7 and O8 have 1 Mo at 1.77 to 1.81 Å and 1 Y at 2.29 to 2.42 Å. The shortest Y–Mo distance is 3.67 Å and Mo–Mo 3.82 Å.", "Formation energy: −2.793 eV per atom, from hcp Y (space group P6_3/mmc), bcc Mo (space group Im-3m) and O₂ molecules.", "Magnetism: no moments survive from a start with parallel spins.", "Band gap (vdW-DF2): 3.14 eV, indirect, from the zone-boundary point k = (0.5, 0, 0) to Γ. The least direct gap is 3.20 eV, at the zone-boundary point k = (0.5, 0, 0). Here k is in the reciprocal axes of the conventional cell."]}, "run_times": {"this_calculation": ["The learned potential PET-MAD, first guess at the structure, which DFT may not use (42 atoms): 17 s on 4 vCPUs (AMD EPYC).", "VASP, vdW-DF2 single point, 2 runs (42 atoms): 10 min (36 k-points) and 28 min (12 k-points, spin-polarised, light settings) on 32 vCPUs.", "The learned potential PET-OMat, finite-difference Hessian to precondition DFT's relaxation (42 atoms): 17 s on 4 vCPUs (Intel Xeon).", "VASP, vdW-DF2 relaxation (42 atoms, 12 k-points, 8 steps): 59 min on 32 vCPUs (AMD EPYC).", "VASP, vdW-DF2 single point with band energies (42 atoms, 16 k-points, bands at 83 k-points): 37 min on 32 vCPUs (AMD EPYC).", "Together these used 72 vCPU-hours."]}}